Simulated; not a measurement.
{"formula": "Ti2V2Al", "space_group": "I4/mmm", "property": "electric field gradients and quadrupole couplings", "method": {"name": "r²SCAN", "program": "dft", "known_error": "In our tests on 74 crystals, none a known magnet or with a U, 83 quadrupole couplings lay typically 10% from the measured ones, but small ones can be far off, and in four salts with nearly degenerate d orbitals Fe's Mössbauer splittings were mostly 1.6 to 3 times too large."}, "notes": ["The gradients are for atoms at rest. Vzz is the tensor's principal value of largest size. A coupling is the size of eQVzz/h, for the isotope's tabulated quadrupole moment Q (Stone, IAEA, INDC(NDS)-0833, 2021).", "The gradients are those of the magnetic state, whose order, uneven filling of the orbitals or slight distortion can give a site a gradient or an asymmetry that the structure's symmetry forbids. Where it makes a site's atoms differ, the largest is given. An NQR line leaves out the hyperfine field of that order, which would split it.", "The remaining notes are on the crystal's structure and ground state.", "r²SCAN can give a metal moments that are too large, or that the real one lacks, and can choose the wrong order."], "caution": "Some of these results are doubtful; see the notes after them.", "values": {"sites": {"Ti": {"Vzz_1e21_V_per_m2": 0.94, "asymmetry": 0.35, "isotope": "49Ti", "quadrupole_coupling_size_MHz": 5.6, "highest_NQR_line_MHz": 1.18}, "V": {"Vzz_1e21_V_per_m2": 1.82, "asymmetry": 0.27, "isotope": "51V", "quadrupole_coupling_size_MHz": 2.28, "highest_NQR_line_MHz": 0.486}, "Al": {"Vzz_1e21_V_per_m2": -0.83, "asymmetry": 0.45, "Vzz_axis": "along c", "isotope": "27Al", "quadrupole_coupling_size_MHz": 2.94, "highest_NQR_line_MHz": 0.851}}}, "structure": {"cell": {"a": 3.144, "c": 15.578}, "sites": [["Ti", "4e", 0, 0, 0.3928], ["V", "4e", 0, 0, 0.2052], ["Al", "2a", 0, 0, 0]], "relaxed_in": "r²SCAN", "starting_structure": "a guess, made by putting other elements into another crystal's structure, and relaxing or resizing it with learned potentials"}, "ground_state": {"method": "r²SCAN", "program": "dft", "energy_above_hull_meV_per_atom": 40, "magnetic_order": "antiferromagnetic"}, "notes_on_the_results": {"notes": ["By Löwdin's projections, Al's p orbital along the axis of Vzz holds 0.99 electrons, and the two across it 0.86 each on average. These counts move charge from anions to cations, so they compare only between sites with like neighbours, and to about 0.03 electron. In our tests an imbalance of under 0.2 electron followed the gradient poorly.", "At Ti and V, a coarser mesh of k-points may change the gradient by up to a quarter, or by 0.04 × 10²¹ V/m² where it is small.", "The remaining notes are on the crystal's structure and ground state.", "In its magnetic order, a distortion strains the crystal by up to 1.0%, which is averaged out in the structure that is given."]}, "run_times": {"this_property": ["r²SCAN single point with electric field gradients, 2 runs (10 atoms, spin-polarised): 34 s (1,120 k-points) and 61 s (2,688 k-points) on 16 vCPUs (AMD EPYC).", "r²SCAN single point (10 atoms, 576 k-points, spin-polarised): 38 s on 16 vCPUs (AMD EPYC).", "Together these used 35 vCPU-minutes."]}}